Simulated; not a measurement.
{"property": "capture of carriers at a defect's level", "host": "wurtzite AlN", "formula": "AlN", "space_group": "P6_3mc", "defect": "O on a site of N next to Zr on a site of Al", "symbol": "O_N–Zr_Al", "level": "(+1/0)", "series": ["Capture at the levels of O_N–Zr_Al in wurtzite AlN", "Capture at the (+1/0) level of O_N in wurtzite AlN, alone and with a neighbouring defect", "Capture at the (+1/0) level of Zr_Al in wurtzite AlN, alone and with a neighbouring defect"], "method": "Every value is calculated by DFT, and not measured, in our plane-wave PAW DFT code. Each is under its method's name: the screened hybrid HSE06; DD-r²SCAN, which is r²SCAN with a share of 1/ε∞ = 0.236 of unscreened exact exchange; the middle-range hybrid HISS; or plain r²SCAN, whose gap is too narrow. The cell has 160 sites, on r²SCAN's lattice, with one mean-value k-point and smooth cutoffs centred on 510 eV (HSE06 and HISS) and 540 eV (DD-r²SCAN and r²SCAN). Each charge's start came from a search of many sites, shapes and spins in r²SCAN and HSE06, on an earlier build. HSE06 relaxed those starts. To find two states that a downhill path joins, one charge's structure is then given the other charge and relaxed. Each method relaxed both states at those spins, and followed each along the line through the minima, with closed shells kept unpolarised. Lower electronic states were searched for at both minima's structures, and not at the other points. The points take a looser SCF tolerance than the default, which moved a test's energy by under 0.2 meV. Where the carrier leaves its orbital on the defect, the difference of the two curves is extended as a straight line. Levels have Kumagai and Oba's correction (Phys. Rev. B 89, 195205), and count from that method's own band edges. The ions beyond the cell are added, as a second vibration that a point charge displaces, to the relaxation energies, Huang–Rhys factors, light, barriers and cross-sections. Cross-sections follow Alkauskas, Yan and Van de Walle (Phys. Rev. B 90, 075202), on each method's anharmonic curves. All take HSE06's electron–phonon coupling with the bands within 26 meV of the edge, uncorrected for the cell's charge, and a point charge's Sommerfeld factor at HSE06's harmonic mean mass. That analysis is by our own code. There is no spin–orbit coupling, dispersion term, vibrational entropy or narrowing of the gap by vibrations.", "lab_check": {"result": "This kind missed most of the marks that were set before it was compared with measurements. Only its levels passed. The figures are HSE06's, mostly for Si, Ge and GaN, and no gate oxide or silicon nitride was checked.", "levels": "Passed in HSE06 and DD-r²SCAN, and missed in the other two. 55 of 57 were found, and missed by 0.13 eV on average (10% of the gap), and by up to 0.67. DD-r²SCAN's missed by 0.13, HISS's by 0.18 and r²SCAN's by 0.28. Differences within a host missed by 0.14 eV, which is 90% of their mean size, though those over 0.2 eV had the right sign in 93% of pairs. The only three in oxides (Ga₂O₃ and ZnO) were all about 0.4 eV too shallow (34 to 71% of their depth). HSE06's gaps of GaN and AlN are 8% too narrow, and the other hybrids' 5 to 16% too wide. Oxides' gaps may be further off.", "relaxation_energies": "Missed. 20 were too large by 0.17 eV on average (53% of the measured mean), as an offset and not a factor, and the other hybrids' were larger still. In GaN about 0.07 eV of that comes from how the measured ones are defined. Changes within a host were good to 28%, and those over 0.1 eV had the right sign in 96% of pairs. Ten phonon energies were 37% too low, largely as they leave out the ions beyond the cell.", "light": "Missed. All 16 energies were too low, by 0.45 eV on average (17%; DD-r²SCAN's missed by 12% and HISS's by 11%) and by up to 1.3 in ZnO, though changes over 0.2 eV within a host all had the right sign. Ten widths in GaN were within 11% on average, but their order was unreliable.", "cross_sections": "Missed badly. 30 of 44 got a value. The 16 that release under three times their relaxation energy were off by a median factor of 10, and by up to 10⁵. The other 14 were off by a median factor of about 6,000, and by up to 10¹⁰ or more, nearly all too low, as were all 7 at attractive centres.", "barriers": "Missed. The cross-sections' own had a value for only 11, which missed by 0.02 eV on average, or as much as their size. Of the 16 classical barriers on the curves, 8 were under 0.1 eV, and the rest were 0.12 to 2.3 eV. So a high barrier or a small cross-section here doesn't show that the real capture is slow."}, "known_error": "A random sample, of 69 levels of 25 defects, was repeated in HSE06 in a cell about twice as large, at one k-point. In gaps over 2 eV the levels moved by 0.3% of the gap on average, the relaxation energies by 1.5% of their mean and the barriers by 5% of theirs. In narrower gaps those were 1.3%, 7% and 27%, the last mostly in a few cases. Cross-sections typically moved under twofold, but at worst by over 10⁵ (in Ge). By the later, fuller set of those repeats, about one in nine distances between the minima, and one in seven Huang–Rhys factors, moved by 10% or more. Searching 26 crossings in all coordinates changed their barriers by about 20% of their mean, and lowered 5 by over 0.1 eV. In a small cell, VASP's HSE06 repeated 172 sums of the two relaxation energies to 0.3% of their mean in the wider gaps, and to 0.5% in the narrower. In one more it ended in another electronic state, and was 55% higher. A barrier that rests on an extended curve is rough. Searching 61 defects again, with three times the random moves, found a lower state at 7 of their 183 stable charges (4%).", "definitions": "Q is the mass-weighted distance along the straight line from the higher charge's minimum (x = 0) to the lower's (x = 1). A charge's relaxation energy is its energy at the other's structure above its own minimum. Its phonon energy is from the cell's curvature along Q about that minimum, and its Huang–Rhys factor counts the phonons in its relaxation. A barrier on the curves is the least classical energy at which the two states meet, with the carrier at its band's edge. Tunnelling or a crossing off the line can make a real activation energy far lower, and a repulsive centre's field adds to it. Marcus's is (released − λ)²/4λ, for the mean relaxation energy λ, where the two are within twofold. A capture is inverted if it releases more than the final charge's relaxation energy. Light's energies are vertical ones, between the level and that band's edge. They're given where they lie in the gap and both charges keep the carrier on the defect, and don't show that it glows. A width is at half height, for a Gaussian. It takes one vibration along the line for all those in the cell, and so is narrower than they would give wherever soft and stiff ones both take part. A cross-section is for direct capture by many phonons alone, into one final structure, and is the coefficient over √(3kT/m), with the density-of-states mass. It leaves out capture through excited or hydrogen-like states, other vibrations, Auger capture and light, so a real one can be far larger. The carrier is taken to be in its band, though many oxides trap holes by themselves. A host's atom between the sites, with an empty site beside it, has sometimes just swung aside by about 1 Å, with its bonds whole. A small v is a vacancy.", "notes_with_values_in_HSE06_unless_they_name_another_method": ["Some of these results are doubtful; see the notes after them."], "band_gap_eV": {"HSE06": 5.59, "DD-r²SCAN": 6.65, "HISS": 6.62, "r²SCAN": 4.91}, "level_above_valence_band_eV": {"HSE06": 4.44, "DD-r²SCAN": 4.93, "HISS": 5.01, "r²SCAN": 3.78}, "distance_between_the_minima_u½Å": {"HSE06": 1.79, "DD-r²SCAN": 1.94, "HISS": 1.73, "r²SCAN": 1.94}, "longest_move_of_an_atom_Å": {"HSE06": 0.17, "DD-r²SCAN": 0.19, "HISS": 0.16, "r²SCAN": 0.2}, "part_of_each_relaxation_energy_from_ions_beyond_the_cell_eV": 0.2, "states": [{"charge": 1, "net_spin_μB": 1, "structure_in_HSE06": "One Zr lies on a 4-fold site of Al, with 4 N at 2.04 to 2.70 Å and 1 O at 2.20 Å. One O lies 0.35 Å from a 4-fold site of N, with 3 Al at 1.88 to 1.92 Å and 1 Zr at 2.20 Å. Those two atoms are 2.20 Å apart.", "relaxation_energy_eV": {"HSE06": 0.85, "DD-r²SCAN": 0.94, "HISS": 0.9, "r²SCAN": 0.86}, "phonon_energy_meV": {"HSE06": 41, "DD-r²SCAN": 41, "HISS": 44, "r²SCAN": 39}, "Huang_Rhys_factor": {"HSE06": 17.0, "DD-r²SCAN": 20.0, "HISS": 18.0, "r²SCAN": 18.0}}, {"charge": 0, "net_spin_μB": 2, "structure_in_HSE06": "One Zr lies 0.35 Å from a 4-fold site of Al, with 4 N at 2.10 to 2.69 Å and 1 O at 2.21 Å. One O lies 0.47 Å from a 4-fold site of N, with 3 Al at 1.82 to 1.97 Å and 1 Zr at 2.21 Å. Those two atoms are 2.21 Å apart.", "relaxation_energy_eV": {"HSE06": 0.77, "DD-r²SCAN": 0.84, "HISS": 0.82, "r²SCAN": 0.81}, "phonon_energy_meV": {"HSE06": 41, "DD-r²SCAN": 41, "HISS": 43, "r²SCAN": 41}, "Huang_Rhys_factor": {"HSE06": 16.0, "DD-r²SCAN": 17.0, "HISS": 16.0, "r²SCAN": 17.0}}], "electron_capture": {"reaction": "O_N–Zr_Al(+1) + e⁻ → O_N–Zr_Al(0)", "centre": "attractive", "energy_released_eV": {"HSE06": 1.16, "DD-r²SCAN": 1.72, "HISS": 1.6, "r²SCAN": 1.12}, "barrier_rests_on_an_extended_curve_in": "DD-r²SCAN and HISS", "barrier_on_the_curves_eV": {"HSE06": 0.06, "r²SCAN": 0.04}, "Marcus's_barrier_eV": {"HSE06": 0.04, "DD-r²SCAN": 0.19, "HISS": 0.16, "r²SCAN": 0.02}, "emitted_light_eV": {"HSE06": 0.39, "DD-r²SCAN": 0.88, "HISS": 0.79, "r²SCAN": 0.31}, "its_width_at_0_K_eV": {"DD-r²SCAN": 0.48, "HISS": 0.5}, "absorbed_light_that_frees_the_carrier_eV": {"HSE06": 2.01, "DD-r²SCAN": 2.65, "HISS": 2.51, "r²SCAN": 1.98}, "doubts_on_the_cross_section": "The coupling along the line is very weak, as it is where symmetry forbids it, so other vibrations, or a band just past the edge, may carry the capture. An attractive centre often captures much faster through its hydrogen-like states.", "direct_multiphonon_cross_section_at_300_K_cm²": {"HSE06": 2.9e-17, "DD-r²SCAN": 4e-19, "HISS": 1.2e-18, "r²SCAN": 5e-17}, "its_range_among_the_hybrids_in_decades": 1.9, "in_HSE06": {"coupling_eV_per_u½Å": 0.0014, "coupling_taken_at": "O_N–Zr_Al(0)", "Sommerfeld_factor_at_300_K": 11.0, "coefficient_at_300_K_cm³_per_s": 6.1e-10, "cross_section_cm²": {"150 K": 4.7e-17, "450 K": 2.3e-17}, "its_activation_energy_near_300_K_eV": -0.01}}, "hole_capture": {"reaction": "O_N–Zr_Al(0) + h⁺ → O_N–Zr_Al(+1)", "centre": "neutral", "energy_released_eV": {"HSE06": 4.44, "DD-r²SCAN": 4.93, "HISS": 5.01, "r²SCAN": 3.78}, "barrier_on_the_curves_eV": {"HSE06": "over 2.5", "DD-r²SCAN": "over 2.5", "HISS": "over 2.5", "r²SCAN": "over 2.5"}, "Marcus's_barrier_eV": {"HSE06": "over 2.5", "DD-r²SCAN": "over 2.5", "HISS": "over 2.5", "r²SCAN": "over 2.5"}, "emitted_light_eV": {"HSE06": 3.59, "DD-r²SCAN": 3.99, "HISS": 4.11, "r²SCAN": 2.93}, "its_width_at_0_K_eV": {"HSE06": 0.52, "DD-r²SCAN": 0.54, "HISS": 0.55, "r²SCAN": 0.51}, "absorbed_light_that_frees_the_carrier_eV": {"HSE06": 5.21, "DD-r²SCAN": 5.77, "HISS": 5.83, "r²SCAN": 4.6}, "doubts_on_the_cross_section": "In HSE06 the capture releases over three times its relaxation energy, where one vibration gives far too little, and other routes usually take over. The coupling along the line is very weak, as it is where symmetry forbids it, so other vibrations, or a band just past the edge, may carry the capture.", "direct_multiphonon_cross_section_at_300_K_cm²": {"HSE06": "under 1e-24", "DD-r²SCAN": "under 1e-24", "HISS": "under 1e-24", "r²SCAN": "under 1e-24"}, "in_HSE06": {"coupling_eV_per_u½Å": 0.0008, "coupling_taken_at": "O_N–Zr_Al(+1)", "Sommerfeld_factor_at_300_K": 1.0}}, "agreement_between_methods": {"the_level_lies": {"in the gap's upper half": "HSE06, DD-r²SCAN, HISS and r²SCAN"}, "the_lower_barrier_on_the_curves_is": {"the electron's": "HSE06, DD-r²SCAN, HISS and r²SCAN"}, "the_electron's_capture_is": {"inverted": "HSE06, DD-r²SCAN, HISS and r²SCAN"}, "the_hole's_capture_is": {"inverted": "HSE06, DD-r²SCAN, HISS and r²SCAN"}, "range_of_λ_among_the_hybrids_as_percent_of_its_mean": 10}, "atoms_in_HSE06": {"orbital_that_takes_the_carrier": "By Löwdin's projections at x = 0.5 and one k-point, which can make like atoms differ, it has 67% on Zr1 (mostly d), and 2% on the half of the atoms that is furthest from the defect.", "bonds_and_near_distances_that_change_most_Å_from_+1_to_0": ["Zr1–Al3 3.02 → 2.77", "N3–Zr1 2.211 → 2.289", "Al4–N4 1.999 → 1.922", "N2–Zr1 2.038 → 2.105", "N1–Zr1 2.037 → 2.104", "Al2–O1 1.880 → 1.825", "Al1–O1 1.880 → 1.825"], "columns": "atom | place at x = 0, in Å from the defect's middle | move to x = 1, in Å | moments at x = 0 and 1, in μB | Bader charges likewise", "nearest_atoms": ["Zr1 | 0.00 -1.08 0.22 | 0.00 0.10 -0.09 | 0.63 1.04 | 1.99 1.58", "O1 | 0.00 1.08 -0.22 | 0.00 0.14 0.10 | 0.04 0.09 | -1.74 -1.78", "Al1 | -1.61 1.75 0.48 | -0.01 0.02 0.02 | 0.01 0.02 | 2.49 2.50", "Al2 | 1.61 1.74 0.48 | 0.01 0.02 0.02 | 0.01 0.02 | 2.49 2.50", "Al3 | 0.00 0.82 -2.12 | 0.00 -0.07 0.09 | 0.02 0.16 | 2.49 2.44", "N1 | 1.75 -2.04 -0.18 | 0.01 -0.05 -0.01 | 0.01 0.05 | -2.29 -2.35", "N2 | -1.75 -2.04 -0.18 | -0.01 -0.05 -0.01 | 0.01 0.05 | -2.29 -2.35", "N3 | 0.00 -1.05 2.43 | 0.00 0.03 -0.01 | 0.04 0.04 | -2.36 -2.38", "N4 | 0.00 -1.04 -2.48 | 0.00 -0.06 -0.08 | 0.02 0.07 | -2.48 -2.55", "Al4 | 0.00 -1.05 -4.48 | 0.00 -0.01 -0.01 | 0.00 0.01 | 2.48 2.48"]}, "curves_in_HSE06": {"columns": "x | Q in u½Å | the cell's energy in eV above its own minimum, of O_N–Zr_Al(+1) | of O_N–Zr_Al(0). Brackets mark a point that the curve leaves out, as one charge's electrons are changing their state there or before it, and a dash one that wasn't obtained.", "points": ["-1.97 | -3.52 | 2.555 | –", "-1.44 | -2.57 | 1.397 | –", "-0.95 | -1.69 | 0.603 | (1.750)", "-0.46 | -0.83 | 0.143 | 1.173", "0.00 | 0.00 | 0.000 | 0.570", "0.25 | 0.45 | 0.041 | 0.329", "0.50 | 0.89 | 0.162 | 0.151", "0.75 | 1.34 | 0.363 | 0.039", "1.00 | 1.79 | 0.647 | 0.000", "1.48 | 2.64 | 1.432 | 0.159", "1.92 | 3.42 | 2.471 | 0.624", "2.34 | 4.18 | 3.814 | 1.421", "2.77 | 4.95 | 5.548 | 2.620"]}, "host_crystal": {"primitive_cell_Å": ["3.1071 0.0000 0.0000", "-1.5536 2.6908 0.0000", "0.0000 0.0000 4.9789"], "supercell_matrix": [[-4, 0, 0], [1, -2, 2], [2, 5, 0]], "nearest_image_Å": 12.4, "means_over_directions_in_r²SCAN": {"optical_permittivity": 4.24, "static_permittivity": 8.23, "mean_longitudinal_optical_phonon_meV": 113}, "masses_of_one_band_and_valley_in_HSE06": {"electron": {"density_of_states": 0.3, "harmonic_mean": 0.3}, "hole": {"density_of_states": 1.6, "harmonic_mean": 0.64}}}, "notes_on_the_results": {"notes_with_values_in_HSE06_unless_they_name_another_method": ["In the search for starts O_N–Zr_Al(0) had another spin within 0.1 eV, so its spin is undecided."]}, "run_times": ["HSE06 relaxation and search for lower electronic states in our DFT code, 3 runs (160 atoms): 31 to 39 s each on one H100.", "HSE06 in our DFT code: both charges' relaxations, the points of both curves, and the searches for lower electronic states (160 atoms): 183 s on one H100.", "HSE06 relaxation of the perfect supercell, and band edges in the primitive cell, in our DFT code (160 atoms): 10 s on one H200.", "HSE06 electron–phonon couplings with the band edges in our DFT code (160 atoms): 142 s on one H100.", "DD-r²SCAN in our DFT code: both charges' relaxations, the points of both curves, and the searches for lower electronic states (160 atoms): 238 s on one H100.", "DD-r²SCAN relaxation of the perfect supercell, and band edges in the primitive cell, in our DFT code (160 atoms): 15 s on one H200.", "HISS in our DFT code: both charges' relaxations, the points of both curves, and the searches for lower electronic states (160 atoms): 239 s on one H100.", "HISS relaxation of the perfect supercell, and band edges in the primitive cell, in our DFT code (160 atoms): 26 s on one H200.", "r²SCAN in our DFT code: both charges' relaxations, the points of both curves, and the searches for lower electronic states (160 atoms): 705 s on 32 vCPUs (AMD EPYC 9755).", "r²SCAN relaxation of the perfect supercell, and band edges in the primitive cell, in our DFT code (160 atoms): 20 s on one H200."]}